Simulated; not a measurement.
{"formula": "SbF3", "space_group": "Ama2", "property": "refractive index and optical absorption", "method": {"name": "r²SCAN with spin–orbit coupling, by independent particles, with the shift that would give HSE06's gap without the coupling, and without excitons, local fields or phonons", "program": "dft", "known_error": "In our tests it missed 15 measured gaps of compounds of Tl, Pb or Bi by 0.4 eV on average, mostly too low, and eight refractive indices were 4% too high."}, "notes": ["Each transition is smeared by 0.1 eV, which limits how well an onset is placed.", "Local fields would lower the index and the absorption most for light polarised perpendicular to its chains.", "The onsets rest on HSE06's gap, which is too narrow in such halides, and leave out excitons, which lower a real edge and so take back part of that error. In our tests on five, that gap lay from 1.5 eV under the measured edge of absorption to 0.3 above it.", "The remaining notes are on the crystal's structure and ground state.", "The gap of a halide in r²SCAN+rVV10 is typically 25 to 35% too narrow, by our tests."], "values": {"refractive_index_at_long_wavelengths": 1.7, "electronic_permittivity": 2.9, "refractive_index_at_589_nm": 1.73, "refractive_index_at_589_nm_by_polarisation": {"along a": 1.77, "along b": 1.7, "along c": 1.72}, "birefringence_at_long_wavelengths": 0.065, "birefringence_at_589_nm": 0.073, "abbe_number": 34, "onset_of_direct_absorption_at_1_per_μm_eV": 6.02, "onset_above_band_gap_eV": 0.31, "onset_of_direct_absorption_at_10_per_μm_eV": 6.09, "direct_absorption_at_589_nm_per_μm": 0, "efficiency_of_an_ideal_solar_cell_0.5_μm_thick_by_direct_absorption_percent": 0.0}, "measured": ["Measured: refractive index 1.574 (at 589 nm, least principal value).", "Measured: refractive index 1.667 (at 589 nm, greatest principal value).", "Measured: refractive index 1.587 (powder, at 589 nm, least principal value, grain immersion in white light).", "Measured: refractive index 1.62 (at 589 nm, middle principal value)."], "structure": {"cell": {"a": 7.207, "b": 7.296, "c": 4.722}, "sites": [["Sb", "4b", 0.25, 0.2061, 0], ["F", "4b", 0.25, 0.4616, 0.1397], ["F", "8c", 0.0715, 0.2945, 0.7154]], "relaxed_in": "r²SCAN+rVV10", "starting_structure": "a measured one from the Crystallography Open Database"}, "ground_state": {"method": "r²SCAN+rVV10", "program": "dft", "energy_above_hull_meV_per_atom": 0, "magnetic_order": "none"}, "notes_on_the_results": {"notes": ["Every transition is moved up by 0.79 eV, which without the coupling would make the least direct gap 6.35 eV, as in HSE06. The coupling narrows r²SCAN's least direct gap by 0.33 eV, to 5.23 eV, which the shift makes 6.02 eV. It narrows r²SCAN's band gap by 0.14 eV, and the same change turns the 5.86 eV in HSE06 into 5.72 eV.", "Up to 13 eV, the mean ε₂, smoothed by 0.1 eV, has peaks of 5.5 at 6.8 eV and 3.3 at 9.7 eV.", "Without the coupling, by the same functional and shift, absorption would reach 1 per μm at 6.35 eV, which is 0.49 eV above its band gap of 5.86 eV; the index at 589 nm would be 1.73; the Abbe number would be 34.3; a film's efficiency would be 0.0%.", "The remaining notes are on the crystal's structure and ground state.", "Its volume ends 7% smaller than in the measured structure from which it began. The calculation leaves out thermal and zero-point expansion."]}, "run_times": {"this_property": ["r²SCAN single point (8 atoms, 96 k-points): 4 s on 4 vCPUs (AMD EPYC 9R45).", "r²SCAN single point (8 atoms, 288 k-points): 11 s on 4 vCPUs (AMD EPYC).", "r²SCAN single point with band energies, 2 runs (8 atoms, 96 k-points): 10 s (bands at 18 k-points) and 12 s (bands at 78 k-points) on 4 vCPUs (AMD EPYC).", "HSE06 single point with band energies (8 atoms, 63 k-points, bands at 6 k-points): 19 s on 16 vCPUs (AMD EPYC).", "r²SCAN+SOC single point with band energies (8 atoms, 96 k-points, with a search for the band edges over many further k-points): 8 s on 16 vCPUs (AMD EPYC).", "r²SCAN+SOC single point with independent-particle optics (8 atoms, 180 k-points, 11,520-point k-mesh for the optics, 130 bands): 9.1 min on 16 vCPUs (AMD EPYC).", "r²SCAN single point with independent-particle optics (8 atoms, 180 k-points, 11,520-point k-mesh for the optics, 65 bands): 85 s on 16 vCPUs (AMD EPYC).", "r²SCAN single point with independent-particle optics (8 atoms, 144 k-points, 72-point k-mesh for the optics, 65 bands, k·p interpolation between the k-points): 33 s on 4 vCPUs (AMD EPYC).", "Together these used 3.0 vCPU-hours."]}}